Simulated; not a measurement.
{"formula": "CuSbS2", "space_group": "Pnma", "property": "the optical frequencies, with the atoms that move in each", "method": {"name": "lattice dynamics at Γ, starting from the crystal as relaxed in HSE06+D3", "program": "our DFT code", "run_in": "HSE06+D3", "as_run": ["Our DFT code calculated the vibrations at Γ by perturbation theory in HSE06+D3, for the relaxed crystal. The force constants come from a coarser k-mesh than usual, and are corrected by the change that r²SCAN shows between the two."], "in_general": "The harmonic frequencies at the zone centre of the primitive cell are calculated in the ground state's own method and magnetic order, for a metal or an insulator. They leave out the longitudinal shift, anharmonicity and the rest of the zone, so they can't show that a crystal is stable. Against 15 or more crystals' measurements, r²SCAN's and HSE06's highest frequency was typically 2 or 3% off, more if soft. Our DFT code gives the force constants, or VASP the forces on displaced atoms, from which our own scripts take them. The scripts impose the crystal's symmetry and the acoustic sum rule, and find the modes."}, "notes": ["Our DFT code calculated the vibrations at Γ by perturbation theory in HSE06+D3, for the relaxed crystal. The force constants come from a coarser k-mesh than usual, and are corrected by the change that r²SCAN shows between the two."], "structure": {"cell": {"a": 5.933, "b": 3.735, "c": 14.218}, "sites": [["Cu", "4c", 0.2469, 0.25, 0.1725], ["Sb", "4c", 0.2786, 0.25, 0.94], ["S", "4c", 0.1311, 0.25, 0.3248], ["S", "4c", 0.3776, 0.25, 0.5931]], "relaxed_in": "HSE06+D3", "starting_structure": "a measured one from the Crystallography Open Database"}, "values": {"lowest_optical_vibration_at_Γ_in_cm⁻¹": 29, "highest_vibration_at_Γ_without_the_longitudinal_shift_in_cm⁻¹": 372}, "notes_on_the_results": {"notes": ["Optical vibrations at Γ in cm⁻¹, each with the element that has the largest share of its kinetic energy: 29 (73% Sb), 43 (60% Sb), 46 (87% Sb), 47 (87% Sb), 56 (52% Cu), 64 (48% Cu), 69 (69% Cu), 70 (81% Cu), 74 (65% Sb), 75 (50% Sb), 76 (83% Cu), 82 (51% Cu), 94 (47% Cu), 112 (60% Sb), 117 (63% Sb), 132 (68% Cu), 139 (76% Cu), 140 (62% Cu), 154 (73% Cu), 156 (48% Cu), 159 (42% Cu), 188 (69% S), 191 (96% S), 192 (74% S), 208 (78% S), 211 (72% S), 225 (83% S), 230 (88% S), 249 (90% S), 255 (85% S), 261 (78% S), 268 (81% S), 270 (90% S), 274 (84% S), 277 (85% S), 291 (85% S), 297 (86% S), 337 (89% S), 342 (87% S), 344 (87% S), 350 (85% S), 354 (90% S), 356 (91% S), 362 (90% S), 372 (86% S). In a polar crystal these are the transverse frequencies.", "Each element's frequency in cm⁻¹, if one of its atoms moved in every primitive cell, all in step, with the other atoms held, as a root mean square over sites and directions: Cu 140, Sb 138 and S 267. That leaves out the forces between an atom and its own copies, the nearest 3.7 Å away, so an atom that moved alone could be far faster. The root mean square of all the frequencies at Γ, with the three acoustic ones as zero, is 213 cm⁻¹."]}, "run_times": {"this_calculation": ["Our DFT code, HSE06+D3 DFPT Γ-point phonons with their ground state (16 atoms, 18 k-points): 17 min on 16 vCPUs (AMD EPYC).", "Our DFT code, r²SCAN DFPT Γ-point phonons with their ground state, 2 runs (16 atoms): 1.7 min (18 k-points) and 6.7 min (80 k-points) on 16 vCPUs (AMD EPYC).", "Together these used 6.8 vCPU-hours."]}}